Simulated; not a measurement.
{"formula": "Y2CoGaC", "space_group": "P4/mmm", "property": "magnetic ordering temperature, exchange couplings and magnons", "method": {"name": "r²SCAN linear response, with a classical Monte Carlo", "program": "The DFT code and UppASD 6.0.2"}, "notes": ["The spins are turned slightly, with all the electrons free to relax, and the energy is mapped on E = −Σ J e·e over pairs of unit vectors, so a positive J favours parallel spins.", "The model leaves out anisotropy, which can hold a collinear order against a small gain.", "The Curie–Weiss temperature is much rougher than an ordering temperature, and can have the wrong sign where couplings compete.", "A coupling's neighbours are the number of such pairs that an atom of its first site has, on average.", "The remaining notes are on the crystal's structure and ground state.", "r²SCAN puts the magnetic metals Cr, Fe and Co too low in energy beside many of their compounds, so one that has been made can seem unstable, most of all where that element is among its competing phases.", "r²SCAN can give a metal moments that are too large, or that the real one lacks, and can choose the wrong order."], "caution": "Some of these results are doubtful; see the notes after them.", "values": {"neel_temperature_K": null, "mean_field_temperature_K": null, "curie_weiss_temperature_K": -475, "model_keeps_the_order": false, "magnon_bandwidth_meV": null, "mean_spins_with_what_they_induce_μB": {"Co": 1.51}, "chief_couplings": [{"pair": "Co–Co", "distance_Å": 3.65, "neighbours": 2, "spins": "opposed", "J_meV": -65.0}, {"pair": "Co–Co", "distance_Å": 5.01, "neighbours": 4, "spins": "parallel", "J_meV": 1.3}, {"pair": "Co–Co", "distance_Å": 6.2, "neighbours": 8, "spins": "opposed", "J_meV": 3.2}, {"pair": "Co–Co", "distance_Å": 7.3, "neighbours": 2, "spins": "parallel", "J_meV": 6.3}, {"pair": "Co–Co", "distance_Å": 7.97, "neighbours": 8, "spins": "opposed", "J_meV": -1.6}, {"pair": "Co–Co", "distance_Å": 8.86, "neighbours": 8, "spins": "parallel", "J_meV": 2.2}, {"pair": "Co–Co", "distance_Å": 14.17, "neighbours": 4, "spins": "parallel", "J_meV": -3.6}]}, "structure": {"cell": {"a": 5.011, "c": 3.652}, "sites": [["Y", "2e", 0, 0.5, 0.5], ["Co", "1a", 0, 0, 0], ["Ga", "1c", 0.5, 0.5, 0], ["C", "1b", 0, 0, 0.5]], "relaxed_in": "r²SCAN", "starting_structure": "a calculated one from the Alexandria database"}, "ground_state": {"method": "r²SCAN", "program": "dft", "energy_above_hull_meV_per_atom": 60, "magnetic_order": "antiferromagnetic"}, "notes_on_the_results": {"notes": ["In this calculation it is a metal.", "All of one atom's couplings add up to: Co +153 meV. In such a sum each counts as positive where it favours this order. The model fades them out between 12 and 24 Å, and each sum is of the faded ones, though the chief couplings are given whole. In the model, parallel spins lie 138 meV per spin above this order, with the structure held.", "Cooled in UppASD, the model ends in a spiral or canted state, 2.4 meV per spin below this order. That gain is 3.1% of the cooled state's energy. In that state the Co–Co pairs at 6.20 Å that are opposed in this order have a mean cosine of +0.50, and the Co–Co pairs at 8.86 Å that are parallel in this order have a mean cosine of −0.50.", "In a classical Monte Carlo (UppASD) the cooled state orders at 271 K, against 609 K in mean field. Since that state isn't the collinear order that was calculated, neither of its temperatures is given as a value. Couplings from small turns may not hold so far from the calculated order, so they suggest only that turning some spins would lower it.", "The response is on a k-mesh of 500 points, with a smearing of 0.1 eV.", "A metal's distant couplings converge slowly. In our test on 142 metals of up to 16 atoms, by the force theorem, a k-mesh 1.5 times as fine, with the couplings faded out by 36 Å, changed the mean-field temperature by a median 1%. It changed those stiffnesses and magnon speeds that we would give as values by a median 3%, and one in ten by over 14%, and it reversed the order's stability against small turns in 9 of the metals."]}, "run_times": {"this_property": ["r²SCAN single point (10 atoms, 96 k-points, spin-polarised, light settings): 8 s on 4 vCPUs (AMD EPYC).", "r²SCAN single point with exchange couplings (10 atoms, 500 k-points, spin-polarised): 10 min on 4 vCPUs (Intel Xeon).", "UppASD, classical Heisenberg Monte Carlo temperature scan with the model's ground state (2 spins and 632 couplings per cell, supercells of some thousands of spins): 8.0 min on 2 vCPUs (AMD EPYC).", "Together these used 57 vCPU-minutes."]}}